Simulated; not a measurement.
{"formula": "Mn2NiPt8", "space_group": "C2/m", "property": "relaxed structure and formation energy", "method": {"name": "r²SCAN", "program": "our DFT code", "known_error": "On magnetic metals in our tests, it missed measured formation enthalpies by 0.08 eV per atom and volumes by 2% on average. Its competing phases and elements may have used any of our builds. Put on one zero, their energies agreed within 0.13 meV per atom in nine of ten, but about one magnetic run in fifty ended in another state."}, "notes": ["A learned potential took the relaxation's first steps, and DFT finished it. No distortion of lower symmetry was looked for, except any that an order of spins or orbitals brings, so the crystal may be unstable against one.", "The values with spin–orbit coupling rest on a further run, with no atom moved and the spins started along c. All the others leave it out. In our tests on six compounds, our DFT code and VASP differed by 0.01 eV per atom on average in the coupling's effect on the formation energy.", "The hull is built from a list of measured and predicted phases of these elements, in the same method. Most of those were relaxed by a learned potential and then loosely by DFT, which in a few left the potential's cell as it was.", "In our tests the cohesive energies of 22 transition metals missed by 0.4 eV per atom on average, and a compound carries its elements' errors in proportion.", "The states at the Fermi level are averaged over about 0.1 eV.", "A label such as Pt1 counts that element's sites, in the structure's order.", "The formation energy is relative to antiferromagnetic δ-Mn (lower in r²SCAN than its usual form), ferromagnetic fcc Ni and fcc Pt.", "Our list of phases has no other structure of this formula, so none was compared.", "r²SCAN can give a metal moments that are too large, or that the real one lacks, and can choose the wrong order."], "caution": "Some of these results are doubtful; see the notes after them.", "values": {"formation_energy_eV_per_atom": -0.33, "energy_above_hull_meV_per_atom": 78, "cohesive_energy_eV_per_atom": 5.47, "band_gap_eV": 0.0, "states_at_fermi_level_per_eV_per_atom": 0.8, "unenhanced_sommerfeld_coefficient_mJ_per_K2_per_mol_of_atoms": 1.88, "density_g_per_cm3": 17.68, "volume_Å3_per_atom": 14.76, "magnetic_order": "ferrimagnetic", "kind_of_order_is_decided_in_this_method": true, "net_moment_μB_per_formula_unit": 1.53, "formation_energy_with_spin_orbit_eV_per_atom": -0.313, "band_gap_with_spin_orbit_eV": 0.0, "states_at_fermi_level_with_spin_orbit_per_eV_per_atom": 0.84, "dimensions_of_bonding": 3, "is_polar": false, "nearest_neighbours_Å": {"Mn–Pt": 2.69, "Pt–Pt": 2.7, "Ni–Pt": 2.71}, "neighbours": {"Mn": "10 Pt at 2.69 to 2.77 Å and 2 Mn at 2.83 Å [cuboctahedron]", "Ni": "12 Pt (4 at 2.71, 4 at 2.77 and 4 at 2.78 Å) [cuboctahedron]", "Pt1": "8 Pt at 2.70 to 2.87 Å, 1 Ni at 2.71 Å and 3 Mn (1 at 2.73 and 2 at 2.74 Å) [cuboctahedron]", "Pt2": "3 Mn (1 at 2.69 and 2 at 2.77 Å), 1 Ni at 2.71 Å and 8 Pt at 2.73 to 2.81 Å [cuboctahedron]", "Pt3": "7 Pt at 2.70 to 2.79 Å, 3 Mn at 2.73 Å and 2 Ni at 2.78 Å [cuboctahedron]", "Pt4": "1 Mn at 2.70 Å, 9 Pt at 2.73 to 2.81 Å and 2 Ni at 2.77 Å [cuboctahedron]"}, "shortest_distances_of_other_pairs_Å": {"Mn–Ni": 3.87, "Ni–Ni": 3.91}, "lowest_mixture_of_other_formulas": [{"formula": "MnPt3", "space_group": "Pm-3m", "share_of_atoms": 0.727, "formation_energy_eV_per_atom": -0.515, "structure_is_from": "the Materials Project"}, {"formula": "NiPt2", "space_group": "I4/mmm", "share_of_atoms": 0.273, "formation_energy_eV_per_atom": -0.125, "structure_is_from": "Alexandria"}], "energy_above_that_mixture_meV_per_atom": 78}, "structure": {"cell": {"a": 14.005, "b": 3.91, "c": 6.165, "beta": 105.85}, "sites": [["Mn", "4i", 0.274, 0, 0.3579], ["Ni", "2a", 0, 0, 0], ["Pt", "4i", 0.0936, 0, 0.4465], ["Pt", "4i", 0.1801, 0, 0.9147], ["Pt", "4i", 0.3617, 0, 0.8109], ["Pt", "4i", 0.4534, 0, 0.2721]], "relaxed_in": "r²SCAN", "before_relaxation": {"source": "a calculated one from the Alexandria database", "space_group": "C2/m", "cell": {"a": 14.064, "b": 3.939, "c": 6.205, "beta": 105.86}, "sites": [["Mn", "4i", 0.2752, 0, 0.3536], ["Ni", "2a", 0, 0, 0], ["Pt", "4i", 0.0956, 0, 0.4509], ["Pt", "4i", 0.179, 0, 0.9135], ["Pt", "4i", 0.3601, 0, 0.8076], ["Pt", "4i", 0.4543, 0, 0.2697]]}}, "notes_on_the_results": {"notes": ["In its magnetic order, a distortion shifts atoms by up to 0.02 Å, which is averaged out in the structure that is given."]}, "run_times": {"relaxation_and_ground_state": ["The learned potential PET-OMat, first guess at the structure, which DFT may not use (11 atoms): 8 s on 4 vCPUs (Intel Xeon).", "Our DFT code, r²SCAN single point (11 atoms, 72 k-points, spin-polarised): 50 s on 4 vCPUs (Intel Xeon).", "Our DFT code, r²SCAN single point, 21 runs (spin-polarised): from 8 s (11 atoms, 200 k-points, light settings) to 87 s (11 atoms, 600 k-points) on 16 vCPUs, summing to 9.8 min.", "Our DFT code, r²SCAN relaxation, 4 runs (spin-polarised): from 24 s (11 atoms, 240 k-points, 6 steps) to 38 s (22 atoms, 120 k-points, 5 steps) on 16 vCPUs (AMD EPYC), summing to 2.1 min.", "Our DFT code, r²SCAN single point with band energies (11 atoms, 600 k-points, bands at 404 k-points, spin-polarised): 99 s on 16 vCPUs (AMD EPYC).", "Our DFT code, r²SCAN single point with density of states (11 atoms, 135 k-points, 1,080-point k-mesh for the density of states, spin-polarised): 37 s on 16 vCPUs (AMD EPYC).", "Our DFT code, r²SCAN+SOC single point with density of states (11 atoms, 135 k-points, 1,080-point k-mesh for the density of states): 2.0 min on 16 vCPUs (AMD EPYC).", "Together these used 4.4 vCPU-hours."]}}